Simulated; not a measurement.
{"formula": "Cu3Mo2O9", "space_group": "P-1", "property": "effective masses", "method": {"name": "r²SCAN without spin–orbit coupling or phonons, as the bare bands' conductivity masses, averaged over each edge's carriers at 300 K", "program": "The DFT code and BoltzTraP2 26.3.1"}, "notes": ["A carrier's mass is the harmonic mean over directions.", "The distance to the next band is the least at one k-point, among the states within 0.1 eV of the edge.", "The moments are held in their order, which a real crystal may have lost at 300 K. Another order, even of nearly the same energy, can halve or double a heavy mass.", "Values are capped at 50 mₑ. A heavier mass is only rough, and the interpolation's noise can make it far too light.", "The remaining notes are on the crystal's structure and ground state.", "r²SCAN can choose the wrong magnetic order, or give one to a crystal that really has none."], "caution": "Some of these results are doubtful; see the notes after them.", "structure": {"cell": {"a": 7.274, "b": 7.779, "c": 8.066, "alpha": 66.25, "beta": 89.91, "gamma": 66.54}, "sites": [["Cu", "2i", 0.0691, 0.1537, 0.4751], ["Cu", "2i", 0.1311, 0.7847, 0.9085], ["Cu", "2i", 0.2895, 0.905, 0.2689], ["Mo", "2i", 0.2042, 0.285, 0.8125], ["Mo", "2i", 0.4381, 0.3292, 0.2921], ["O", "2i", 0.0287, 0.0185, 0.3346], ["O", "2i", 0.1225, 0.5397, 0.7856], ["O", "2i", 0.0923, 0.2896, 0.6178], ["O", "2i", 0.1371, 0.1271, 0.0227], ["O", "2i", 0.2566, 0.5941, 0.1625], ["O", "2i", 0.3073, 0.1705, 0.3593], ["O", "2i", 0.3885, 0.7599, 0.8407], ["O", "2i", 0.4231, 0.6969, 0.5134], ["O", "2i", 0.4686, 0.1776, 0.8272]], "relaxed_in": "r²SCAN", "starting_structure": "a calculated one from the Materials Project"}, "values": {"electron_mass_mₑ": 26, "electron_masses_by_direction_mₑ": {"at 31° from the normal to the ab plane": 11, "at 27° from a": "over 50", "at 45° from b": "over 50"}, "electron_density_of_states_mass_mₑ": 12, "effective_density_of_conduction_states_at_300_K_per_cm3": 1.1e+21, "distance_to_the_next_conduction_band_of_its_spin_eV": 0.0, "hole_mass_mₑ": 15, "hole_masses_by_direction_mₑ": {"at 32° from the normal to the ab plane": 6.3, "at 28° from a": 37, "at 40° from b": "over 50"}, "hole_density_of_states_mass_mₑ": 11, "effective_density_of_valence_states_at_300_K_per_cm3": 9.2e+20, "distance_to_the_next_valence_band_of_its_spin_eV": 0.01}, "ground_state": {"method": "r²SCAN", "program": "dft", "energy_above_hull_meV_per_atom": 2, "magnetic_order": "antiferromagnetic"}, "notes_on_the_results": {"notes": ["Electrons: 10.7 mₑ at 31° from the normal to the ab plane, 63 at 27° from a and 150 at 45° from b, with a harmonic mean of 25.9. Their density-of-states mass, with all bands and valleys, is 12.3 mₑ. At the edge's own wavevector, the next band of its spin lies 0.10 eV higher. Among the states within 0.1 eV of the edge, that vertical distance falls to zero.", "Holes: 6.35 mₑ at 32° from the normal to the ab plane, 37.1 at 28° from a and 53 at 40° from b, with a harmonic mean of 14.8. Their density-of-states mass, with all bands and valleys, is 11.1 mₑ. At the edge's own wavevector, the next band of its spin lies 0.11 eV lower. Among the states within 0.1 eV of the edge, that vertical distance falls to about 0.01 eV.", "The gap of these bands, 1.26 eV, is well under HSE06's, 3.47, but HSE06 can overstate the gaps of such compounds, so either may be the nearer.", "The magnetic cell is twice as large as the crystal's primitive cell. That folds the bands, so the next band can be the same one, brought from another wavevector.", "The remaining notes are on the crystal's structure and ground state.", "Without a U, the gap in r²SCAN of a compound with moments on an open d shell can be several times too narrow."], "on_the_method": {"known_error": "We have no test on magnets or on bands as narrow as its electrons' and holes', whose masses depend strongly on the functional, and whose real carriers often hop as small polarons."}}, "run_times": {"this_property": ["r²SCAN single point with band energies, 8 runs (56 atoms, 72 k-points, spin-polarised): from 3.4 min (bands at 1 k-point) to 11 min (bands at 160 k-points) on 16 vCPUs, summing to 64 min.", "BoltzTraP2, band interpolation and Boltzmann transport (56 atoms, 22 bands, 254 irreducible k-points): 7 s on 4 vCPUs (Intel Xeon).", "Together these used 17 vCPU-hours."]}}